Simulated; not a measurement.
{"formula": "V3Sn", "space_group": "Pm-3n", "property": "relaxed structure and ground state", "method": {"name": "optB86b-vdW", "program": "VASP 6.6.1", "in_general": "The crystal is relaxed with density functional theory in VASP, a plane-wave PAW code, using optB86b-vdW, a nonlocal van der Waals functional, with spin. DFT starts from a learned potential's guess (PET-MAD or PET-OMat) where that lies near the starting structure, and from the starting structure too where the guess goes far. A few collinear magnetic orders are tried wherever a moment survives, and the relaxation keeps the starting symmetry unless such an order lowers it. All this is at 0 K, for perfectly ordered crystals, without zero-point energy, spin–orbit coupling or a Hubbard U. VASP gives the energies, forces and stresses, and our own optimiser moves the atoms and the cell, with the stress corrected for the finite cutoff."}, "values": {"volume_Å3_per_atom": 14.93, "density_g_per_cm3": 7.55, "formation_energy_eV_per_atom": -0.079, "band_gap_eV": 0.0, "magnetic_order": "none"}, "structure": {"cell": {"a": 4.924}, "sites": [["V", "6c", 0.25, 0, 0.5], ["Sn", "2a", 0, 0, 0]], "relaxed_in": "optB86b-vdW", "starting_structure": "a measured one from the Crystallography Open Database", "before_relaxation": {"space_group": "Pm-3n", "cell": {"a": 4.97}, "sites": [["V", "6c", 0.25, 0, 0.5], ["Sn", "2a", 0, 0, 0]]}}, "measured": ["Measured at an unlisted temperature: a = 4.970 Å (Kanematsu, Transactions of the Japan Institute of Metals, 1986; COD 1540204). The relaxed volume is 2.8% smaller."], "notes_on_the_results": {"notes": ["Relaxed V₃Sn: space group Pm-3n, 8 atoms in the primitive cell, 14.93 Å³ per atom, 7.55 g/cm³", "Neighbours: V has 10 V (2 at 2.46 and 8 at 3.02 Å) and 4 Sn at 2.75 Å. Sn has 12 V at 2.75 Å [icosahedron].", "Formation energy: −0.079 eV per atom, from bcc V (space group Im-3m) and white Sn (space group I4_1/amd; optB86b-vdW puts this form 23 meV per atom lower than grey Sn).", "Magnetism: no moments. No lower state came from starting with parallel or opposed spins. The first, coarse run had moments, which died in the relaxation.", "Band gap (optB86b-vdW): none, so it is a metal. The density of states at the Fermi level, averaged over about 0.1 eV, is 1.76 per eV per atom."]}, "run_times": {"this_calculation": ["VASP, optB86b-vdW single point, 8 runs (8 atoms): from 51 s to 2.4 min (both of those: 256 k-points, spin-polarised, light settings) on 16 vCPUs, summing to 12 min.", "VASP, optB86b-vdW single point, 3 runs (16 atoms, 128 k-points, spin-polarised, light settings): 5.5 to 10 min each on 32 vCPUs, summing to 22 min.", "The learned potential PET-OMat, finite-difference Hessian to precondition DFT's relaxation, 2 runs (8 atoms): 8 to 10 s each on 4 vCPUs (AMD EPYC).", "VASP, optB86b-vdW relaxation, 2 runs (8 atoms, 256 k-points, spin-polarised, 3 steps): 3.0 to 3.4 min each on 16 vCPUs.", "VASP, optB86b-vdW single point with band energies (8 atoms, 500 k-points, bands at 72 k-points): 2.9 min on 16 vCPUs (AMD EPYC).", "Together these used 17 vCPU-hours."]}}